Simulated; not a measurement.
{"reaction": "TaBr → Ta + Br", "what": "Loss of Br from tantalum monobromide as a radical, in the gas", "about": "Each species is calculated as one uncharged molecule in vacuum, in its lowest form found, whatever its form in a real solid, liquid or vapour. Molecules are chosen to fill series, and some have never been made.", "series": ["Loss of Br from MBr as a radical, in the gas", "Loss of X from TaX as a radical, in the gas", "Loss of Br from TaBrₙ as a radical, in the gas"], "method": {"program": "The DFT code, in Gaussian basis sets, with all electrons and scalar relativity (X2C).", "structures": "Shapes, conformers and spins were searched with the learned potential OrbMol-v2. The lowest few of each spin were then relaxed in PBE0-D3(BJ), which also gave the harmonic vibrations. That used x2c-TZVPPall on C and H, and the energies' basis on other atoms.", "energies": "Single points on those structures, each with a search for lower electronic states, in x2c-TZVPPall (quadruple zeta from K on) with added diffuse functions, and with no counterpoise correction. Open shells are unrestricted, and so is a singlet where that lowers it. Each species has the spin that is lowest in ωB97M-V, which is the main method. ωB97M(2) is a double hybrid. Its second-order term can fail badly for a partly filled d shell, above all in the first row.", "CCSD(T)": "On restricted Hartree–Fock orbitals, in x2c-TZVPPall, plus MP2's change on going to x2c-QZVPPall with added diffuse functions. Hf to Hg instead have cc-pwCVTZ-PP and cc-pwCVQZ-PP, with core potentials. The valence is correlated, with any shells just under it, and the rest is frozen. It isn't extrapolated to a complete basis.", "thermal_terms": "An ideal gas at 1 bar, of rigid rotors with PBE0-D3(BJ)'s unscaled harmonic vibrations. The entropy of modes under about 100 cm⁻¹ is damped by Grimme's formula. Only one conformer counts, so entropies and free energies of floppy molecules are rough. All the methods share these terms, and the spin–orbit shift.", "charges_and_bond_orders": "Intrinsic charges and spin populations come from the DFT code's own form of intrinsic atomic orbitals, and bond orders are Wiberg–Mayer indices in similar orbitals.", "spin_orbit_coupling": "Only degenerate radicals' first-order lowering is counted, from their PBE0 orbitals, or for a free atom from the DFT code's built-in PBE atom."}, "check_against_measurements": "On 30 measured transition metals' bond enthalpies (nearly all to F, Cl or methyl, and none of them to Zr or Hf), ωB97M-V is off by a mean of 18 kJ/mol (4.8%), and passes the marks that were set beforehand. Its changes between like molecules are 23% off, and 47 of the 49 clear ones have the right sign. The other methods' mean errors are PBE0-D3(BJ) 3.7%, r²SCAN-D4 6.2%, ωB97M(2) 5.3%, CCSD(T) 3.8% on 25. CCSD(T)'s leaves out 1 case with a free Cu atom or opposed spins, withheld by a rule made after this check showed that such values can be far off.", "check_of_the_search": "Of 139 random reactions that were searched again, with 2.5 times the effort and other random starts, 0 of 263 species and 2 of 32 saddles came out over 4 kJ/mol lower. The largest fall in a barrier was 41 kJ/mol (13%). The reaction enthalpies moved by a mean of 0.1 kJ/mol (0.04%). That leaves out 1 whose repeat hadn't ended.", "doubts": ["TaBr has a degenerate ground state, whose spin–orbit lowering (about 33 kJ/mol to first order) is treated only roughly, and may be missed in part or wholly. Every method shares that error.", "Ta has a degenerate ground state, whose spin–orbit lowering (about 47 kJ/mol to first order) is treated only roughly, and may be missed in part or wholly. Every method shares that error.", "Some of these results are doubtful; see the notes after them."], "products_less_reactants": {"enthalpy_at_298_K_kJ_per_mol": {"ωB97M-V": 321.8, "PBE0-D3(BJ)": 344.8, "r²SCAN-D4": 371.6, "ωB97M(2)": 337.9, "CCSD(T)": 334.7}, "agreement": "The 5 values agree on its sign. They span 50 kJ/mol, or 15% of ωB97M-V's.", "its_parts_kJ_per_mol": {"ωB97M-V electronic energy": 349.9, "spin–orbit shift": -29.0, "PBE0-D3(BJ) zero-point energy": -1.6, "heating to 298 K": 2.5}, "PBE0-D3(BJ)_entropy_at_298_K_J_per_mol_K": 92, "ωB97M-V_Gibbs_energy_at_1_bar_kJ_per_mol": {"298 K": 294, "500 K": 275, "700 K": 256}, "D3(BJ)_dispersion's_part_of_PBE0's_value_kJ_per_mol": 4.1}, "the_broken_bond_in_PBE0-D3(BJ)": {"ligand": "Br", "distances_Å": {"Ta–Br": 2.397}, "bond_order": 1.21, "relaxed_force_constant_N_per_m": 227, "ligand's_intrinsic_charge_e": -0.29, "ligand's_Bader_charge_e": -0.55, "electronic_energy_to_part_the_unrelaxed_fragments_kJ_per_mol": 371, "their_relaxation_afterwards_kJ_per_mol": {"the rest": 0, "the ligand": 0}}, "ceilings_on_the_rate": {"method": "A rough ceiling, as no path was searched: the equilibrium constant, times the rate at which the two products would rejoin if every collision of hard spheres 5 Å across did so, and at most kT/h. A barrier to rejoining, a change of spin or the need to line up makes the real rate lower, perhaps by powers of ten. It's the forward rate alone, in the high-pressure limit, so a small molecule at a reactor's pressure can be far slower, and a surface far faster. The rates aren't checked against measurements, and an error of 10 kJ/mol changes one 8-fold at 300 °C. The methods share their entropies, whose error can be tenfold too, and isn't in the spread.", "200 °C": {"log10_of_the_rate_per_s": {"ωB97M-V": -21.0, "PBE0-D3(BJ)": -23.5, "r²SCAN-D4": -26.5, "ωB97M(2)": -22.7, "CCSD(T)": -22.4}, "spread_across_methods_in_powers_of_ten": 5.5, "in_ωB97M-V": {"set_by": "the products' parting", "ΔH_kJ_per_mol": 323, "log10_of_the_prefactor_of_exp(−ΔH/RT)_per_s": 14.7}}, "300 °C": {"log10_of_the_rate_per_s": {"ωB97M-V": -14.8, "PBE0-D3(BJ)": -16.9, "r²SCAN-D4": -19.3, "ωB97M(2)": -16.3, "CCSD(T)": -16.0}, "spread_across_methods_in_powers_of_ten": 4.5, "in_ωB97M-V": {"set_by": "the products' parting", "ΔH_kJ_per_mol": 323, "log10_of_the_prefactor_of_exp(−ΔH/RT)_per_s": 14.7}}, "400 °C": {"log10_of_the_rate_per_s": {"ωB97M-V": -10.4, "PBE0-D3(BJ)": -12.2, "r²SCAN-D4": -14.3, "ωB97M(2)": -11.7, "CCSD(T)": -11.4}, "spread_across_methods_in_powers_of_ten": 3.9, "in_ωB97M-V": {"set_by": "the products' parting", "ΔH_kJ_per_mol": 324, "log10_of_the_prefactor_of_exp(−ΔH/RT)_per_s": 14.7}}}, "species": [{"species": "TaBr", "name": "tantalum monobromide", "formula": "BrTa", "spin": "triplet", "⟨S²⟩_in_ωB97M-V": 2.068, "spins_tried": ["singlet", "triplet", "quintet"], "electronic_energies_of_other_low_spins_over_this_one_kJ_per_mol": {"quintet": {"ωB97M-V": 17.0, "PBE0-D3(BJ)": -14.5, "r²SCAN-D4": -6.6, "ωB97M(2)": 3.9}, "broken-symmetry singlet (a mixture of spins, with ⟨S²⟩ = 1.16 in ωB97M-V)": {"ωB97M-V": 31.6, "PBE0-D3(BJ)": 26.0, "r²SCAN-D4": 20.6, "ωB97M(2)": 30.8}}, "starts_relaxed": {"by the learned potential": 30, "by DFT, until clearly higher": 3}, "in_PBE0-D3(BJ)": {"bonds_to_the_centre": [{"ligand": "Br", "count": 1, "distances_Å": {"Ta–Br": 2.397}, "bond_order": 1.21, "relaxed_force_constant_N_per_m": 227, "ligand's_intrinsic_charge_e": -0.29}], "centre's_charge_e": {"intrinsic": 0.29, "Bader": 0.55}, "centre's_intrinsic_spin_population": 1.96, "dipole_moment_D": 2.13, "highest_filled_level_eV": -5.53, "orbital_gap_eV": 2.9, "zero_point_energy_kJ_per_mol": 1.6, "entropy_at_298_K_J_per_mol_K": 268, "strongest_harmonic_infrared_bands_[cm⁻¹,km/mol]": [[264, 16]], "atoms_Å": "Ta 0.000 0.000 0.000; Br -2.115 0.360 1.068"}}, {"species": "Ta", "name": "tantalum atom", "formula": "Ta", "spin": "quartet", "⟨S²⟩_in_ωB97M-V": 3.756, "spins_tried": ["doublet", "quartet", "sextet"], "electronic_energies_of_other_low_spins_over_this_one_kJ_per_mol": {"broken-symmetry doublet (a mixture of spins, with ⟨S²⟩ = 1.81 in ωB97M-V)": {"ωB97M-V": 62.1, "PBE0-D3(BJ)": 49.4, "r²SCAN-D4": 23.3, "ωB97M(2)": 63.2}}, "in_PBE0-D3(BJ)": {"centre's_intrinsic_spin_population": 3.0, "dipole_moment_D": 0.0, "highest_filled_level_eV": -5.21, "orbital_gap_eV": 2.86, "zero_point_energy_kJ_per_mol": 0.0, "entropy_at_298_K_J_per_mol_K": 185, "atoms_Å": "Ta 0.000 0.000 0.000"}}, {"species": "Br", "name": "bromine atom", "formula": "Br", "smiles": "[Br]", "spin": "doublet", "⟨S²⟩_in_ωB97M-V": 0.752}], "notes_on_the_results": {"doubts": ["The methods disagree on the spin of TaBr: the quintet is lower in PBE0-D3(BJ) and r²SCAN-D4. Every value is for the triplet."]}, "run_times": ["search over shapes, conformers and spins, with the learned potential OrbMol-v2 (2 atoms): 10 s on 4 vCPUs (Intel Xeon).", "PBE0-D3(BJ) relaxations and vibrations, in the DFT code, 3 runs (1 to 2 atoms): 7 to 1,039 s each on 4 vCPUs (AMD EPYC, Intel Xeon).", "single points in four functionals, with PBE0's charges and bond orders, in the DFT code, 6 runs (1 to 2 atoms): 12 to 559 s each on 4 vCPUs (AMD EPYC, Intel Xeon).", "PBE0 single points without and with spin–orbit coupling, in the DFT code, 3 runs (1 to 2 atoms): 3 to 317 s each on 4 vCPUs (AMD EPYC).", "CCSD(T) in a triple-zeta basis, and MP2 in a quadruple-zeta one, in the DFT code (2 atoms): 159 s on 8 vCPUs (AMD EPYC).", "CCSD(T) in a triple-zeta basis, and MP2 in a quadruple-zeta one, in the DFT code, 2 runs (1 atoms): 4 to 42 s each on 4 vCPUs (AMD EPYC).", "PBE0-D3(BJ) single points of the two unrelaxed fragments, in the DFT code (1 atoms): 24 s on 4 vCPUs (AMD EPYC)."]}